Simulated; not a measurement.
{"series": "Capture at the (-2/-3) level of Be_Ga in wurtzite GaN, alone and with a neighbouring defect", "what_changes": "the neighbour", "about": "These values are gathered from the members' own records, and the series may have further members that aren't given here. A pair of members is compared in the methods that have both. The methods disagree on it if two put it in opposite orders, each by more than any stated margin, and it's otherwise too close to tell if one is within that margin. Signs are counted likewise. A percentage is null where the mean size is within the margin. Agreement between methods doesn't show that they're right.", "quantities": [{"quantity": "the level above the valence band, in eV", "methods_and_checks": ["DFT, in supercells of 120 to 224 sites, with the screened hybrid HSE06, r²SCAN with 1/ε∞ of exact exchange (DD-r²SCAN), the middle-range hybrid HISS and plain r²SCAN. Each has its own band edges and its own curves, along the line between the two charges' minima. A small v is a vacancy. HSE06's levels passed their lab check, missing 55 measured ones, mostly in Si, Ge and GaN, by 0.13 eV on average (10% of the gap), while HISS's and r²SCAN's failed it. HSE06's differences within a host missed by 0.14 eV, nearly their own mean size, its only three in oxides were about 0.4 eV too shallow, and no gate oxide or silicon nitride was checked."], "members": [{"member": "Be_Ga–v_Ga", "note": "Its own record has further notes.", "HSE06": 2.15, "DD-r²SCAN": 2.45, "HISS": 2.6, "r²SCAN": 1.67}, {"member": "Be_Ga–Li_Ga", "note": "Its own record has further notes.", "HSE06": 2.05, "DD-r²SCAN": 2.34, "HISS": 2.51, "r²SCAN": 1.52}], "agreement": {"margin": 0.03, "all methods": {"on_each_member's_sign": {"disagree": 0}, "on_each_pair's_order": {"agree": 1, "disagree": 0}}, "DD-r²SCAN against HSE06": {"on_each_member's_sign": {"disagree": 0}, "on_each_pair's_order": {"agree": 1, "disagree": 0}, "mean_difference": 0.295, "mean_absolute_difference_as_percent_of_the_mean_size": 14.0, "mean_absolute_difference_in_changes_between_members_as_percent_of_their_mean_size": 10.0}, "HISS against HSE06": {"on_each_member's_sign": {"disagree": 0}, "on_each_pair's_order": {"agree": 1, "disagree": 0}, "mean_difference": 0.455, "mean_absolute_difference_as_percent_of_the_mean_size": 21.7, "mean_absolute_difference_in_changes_between_members_as_percent_of_their_mean_size": 10.0}, "r²SCAN against HSE06": {"on_each_member's_sign": {"disagree": 0}, "on_each_pair's_order": {"agree": 1, "disagree": 0}, "mean_difference": -0.505, "mean_absolute_difference_as_percent_of_the_mean_size": 24.0, "mean_absolute_difference_in_changes_between_members_as_percent_of_their_mean_size": 50.0}}}, {"quantity": "the mean of the two charges' relaxation energies, in eV", "methods_and_checks": ["DFT, in supercells of 120 to 224 sites, with the screened hybrid HSE06, r²SCAN with 1/ε∞ of exact exchange (DD-r²SCAN), the middle-range hybrid HISS and plain r²SCAN. Each has its own band edges and its own curves, along the line between the two charges' minima. A small v is a vacancy. These missed their lab check: 20 in HSE06, mostly in GaN, were too large by 0.17 eV on average (53% of their mean), as an offset and not a factor, though changes within a host were good to 28%."], "members": [{"member": "Be_Ga–v_Ga", "note": "Its own record has further notes.", "HSE06": 0.59, "DD-r²SCAN": 0.63, "HISS": 0.72, "r²SCAN": 0.41}, {"member": "Be_Ga–Li_Ga", "note": "Its own record has further notes.", "HSE06": 0.78, "DD-r²SCAN": 0.82, "HISS": 0.92, "r²SCAN": 0.61}], "agreement": {"margin": 0.03, "all methods": {"on_each_member's_sign": {"disagree": 0}, "on_each_pair's_order": {"agree": 1, "disagree": 0}}, "DD-r²SCAN against HSE06": {"on_each_member's_sign": {"disagree": 0}, "on_each_pair's_order": {"agree": 1, "disagree": 0}, "mean_difference": 0.04, "mean_absolute_difference_as_percent_of_the_mean_size": 5.8, "mean_absolute_difference_in_changes_between_members_as_percent_of_their_mean_size": 0.0}, "HISS against HSE06": {"on_each_member's_sign": {"disagree": 0}, "on_each_pair's_order": {"agree": 1, "disagree": 0}, "mean_difference": 0.135, "mean_absolute_difference_as_percent_of_the_mean_size": 19.7, "mean_absolute_difference_in_changes_between_members_as_percent_of_their_mean_size": 5.3}, "r²SCAN against HSE06": {"on_each_member's_sign": {"disagree": 0}, "on_each_pair's_order": {"agree": 1, "disagree": 0}, "mean_difference": -0.175, "mean_absolute_difference_as_percent_of_the_mean_size": 25.5, "mean_absolute_difference_in_changes_between_members_as_percent_of_their_mean_size": 5.3}}}, {"quantity": "the classical barrier to capturing an electron, in eV, where the level is in the gap and the curves give one under 2.5", "methods_and_checks": ["DFT, in supercells of 120 to 224 sites, with the screened hybrid HSE06, r²SCAN with 1/ε∞ of exact exchange (DD-r²SCAN), the middle-range hybrid HISS and plain r²SCAN. Each has its own band edges and its own curves, along the line between the two charges' minima. A small v is a vacancy. These missed their lab check: half of 16 in HSE06 were 0.12 to 2.3 eV where the measured activation energy is under 0.09, so a high one doesn't show that the real capture is slow."], "members": [{"member": "Be_Ga–v_Ga", "note": "Its own record has further notes. HSE06's and r²SCAN's rest on an extended curve.", "HSE06": 0.07, "r²SCAN": 0.03}, {"member": "Be_Ga–Li_Ga", "note": "Its own record has further notes.", "HSE06": 0.03, "DD-r²SCAN": 0.07, "r²SCAN": 0.01}]}, {"quantity": "the classical barrier to capturing a hole, in eV, where the level is in the gap and the curves give one under 2.5", "methods_and_checks": ["DFT, in supercells of 120 to 224 sites, with the screened hybrid HSE06, r²SCAN with 1/ε∞ of exact exchange (DD-r²SCAN), the middle-range hybrid HISS and plain r²SCAN. Each has its own band edges and its own curves, along the line between the two charges' minima. A small v is a vacancy. These missed their lab check: half of 16 in HSE06 were 0.12 to 2.3 eV where the measured activation energy is under 0.09, so a high one doesn't show that the real capture is slow."], "members": [{"member": "Be_Ga–v_Ga", "note": "Its own record has further notes. HSE06's is 1.3 to 2.0, by where the extension begins. DD-r²SCAN's and HISS's rest on an extended curve."}, {"member": "Be_Ga–Li_Ga", "note": "Its own record has further notes. HSE06's, DD-r²SCAN's, HISS's and r²SCAN's rest on an extended curve."}]}]}